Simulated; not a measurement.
{"reaction": "[GaHCl2]2 → 2 GaHCl2", "what": "Splitting the dimer of dichlorohydridogallium, in the gas", "about": "Each species is calculated as one uncharged molecule in vacuum, in its lowest form found, whatever its form in a real solid, liquid or vapour. Molecules are chosen to fill series, and some have never been made.", "series": ["Splitting the dimer of MHCl2, in the gas", "Splitting the dimer of GaCl2Z, in the gas"], "method": {"program": "The DFT code, in Gaussian basis sets, with all electrons and scalar relativity (X2C).", "structures": "Shapes, conformers and spins were searched with the learned potential OrbMol-v2. The lowest few of each spin were then relaxed in PBE0-D3(BJ), which also gave the harmonic vibrations. That used x2c-TZVPPall on C and H, and the energies' basis on other atoms.", "energies": "Single points on those structures, each with a search for lower electronic states, in x2c-TZVPPall (quadruple zeta from K on) with added diffuse functions, and with no counterpoise correction. Open shells are unrestricted, and so is a singlet where that lowers it. Each species has the spin that is lowest in ωB97M-V, which is the main method. ωB97M(2) is a double hybrid.", "CCSD(T)": "On restricted Hartree–Fock orbitals, in x2c-TZVPPall, plus MP2's change on going to x2c-QZVPPall with added diffuse functions. Hf to Hg instead have cc-pwCVTZ-PP and cc-pwCVQZ-PP, with core potentials. The valence is correlated, with any shells just under it, and the rest is frozen. It isn't extrapolated to a complete basis.", "thermal_terms": "An ideal gas at 1 bar, of rigid rotors with PBE0-D3(BJ)'s unscaled harmonic vibrations. The entropy of modes under about 100 cm⁻¹ is damped by Grimme's formula. Only one conformer counts, so entropies and free energies of floppy molecules are rough. All the methods share these terms, and the spin–orbit shift.", "charges_and_bond_orders": "Intrinsic charges and spin populations come from the DFT code's own form of intrinsic atomic orbitals, and bond orders are Wiberg–Mayer indices in similar orbitals.", "spin_orbit_coupling": "Only degenerate radicals' first-order lowering is counted, from their PBE0 orbitals, or for a free atom from the DFT code's built-in PBE atom."}, "check_against_measurements": "This reaction counts as unchecked, as the check had too few cases like it. On 20 measured enthalpies of splitting dimers (halides of Li, Na, K, Al, Ga, In, Sn and Fe, and Al2Me6), ωB97M-V is off by a mean of 5 kJ/mol (3.1%), and passes the marks that were set beforehand.", "check_of_the_search": "Of 139 random reactions that were searched again, with 2.5 times the effort and other random starts, 0 of 263 species and 2 of 32 saddles came out over 4 kJ/mol lower. The largest fall in a barrier was 41 kJ/mol (13%). The reaction enthalpies moved by a mean of 0.1 kJ/mol (0.04%). That leaves out 1 whose repeat hadn't ended.", "products_less_reactants": {"enthalpy_at_298_K_kJ_per_mol": {"ωB97M-V": 97.1, "PBE0-D3(BJ)": 99.0, "r²SCAN-D4": 101.6, "ωB97M(2)": 98.4, "CCSD(T)": 97.5}, "agreement": "The 5 values agree on its sign. They span 5 kJ/mol, or 5% of ωB97M-V's.", "its_parts_kJ_per_mol": {"ωB97M-V electronic energy": 102.6, "spin–orbit shift": 0.0, "PBE0-D3(BJ) zero-point energy": -4.3, "heating to 298 K": -1.3}, "PBE0-D3(BJ)_entropy_at_298_K_J_per_mol_K": 168, "ωB97M-V_Gibbs_energy_at_1_bar_kJ_per_mol": {"298 K": 47, "500 K": 11, "700 K": -24}, "D3(BJ)_dispersion's_part_of_PBE0's_value_kJ_per_mol": 14.8}, "ceilings_on_the_rate": {"method": "A rough ceiling, as no path was searched: the equilibrium constant, times the rate at which the two products would rejoin if every collision of hard spheres 5 Å across did so, and at most kT/h. A barrier to rejoining, a change of spin or the need to line up makes the real rate lower, perhaps by powers of ten. It's the forward rate alone, in the high-pressure limit, so a small molecule at a reactor's pressure can be far slower, and a surface far faster. The rates aren't checked against measurements, and an error of 10 kJ/mol changes one 8-fold at 300 °C. The methods share their entropies, whose error can be tenfold too, and isn't in the spread.", "200 °C": {"log10_of_the_rate_per_s": {"ωB97M-V": 7.6, "PBE0-D3(BJ)": 7.4, "r²SCAN-D4": 7.1, "ωB97M(2)": 7.5, "CCSD(T)": 7.6}, "spread_across_methods_in_powers_of_ten": 0.5, "in_ωB97M-V": {"set_by": "the products' parting", "ΔH_kJ_per_mol": 94, "log10_of_the_prefactor_of_exp(−ΔH/RT)_per_s": 18.0}}, "300 °C": {"log10_of_the_rate_per_s": {"ωB97M-V": 9.5, "PBE0-D3(BJ)": 9.3, "r²SCAN-D4": 9.1, "ωB97M(2)": 9.4, "CCSD(T)": 9.5}, "spread_across_methods_in_powers_of_ten": 0.4, "in_ωB97M-V": {"set_by": "the products' parting", "ΔH_kJ_per_mol": 93, "log10_of_the_prefactor_of_exp(−ΔH/RT)_per_s": 17.9}}, "400 °C": {"log10_of_the_rate_per_s": {"ωB97M-V": 10.8, "PBE0-D3(BJ)": 10.6, "r²SCAN-D4": 10.4, "ωB97M(2)": 10.7, "CCSD(T)": 10.8}, "spread_across_methods_in_powers_of_ten": 0.4, "in_ωB97M-V": {"set_by": "the products' parting", "ΔH_kJ_per_mol": 91, "log10_of_the_prefactor_of_exp(−ΔH/RT)_per_s": 17.9}}}, "species": [{"species": "[GaHCl2]2", "name": "dichlorohydridogallium dimer", "formula": "H2Cl4Ga2", "spin": "singlet", "starts_relaxed": {"by the learned potential": 48, "by DFT, until clearly higher": 6}, "in_PBE0-D3(BJ)": {"bonds_to_the_centre": [{"ligand": "H", "count": 2, "distances_Å": {"Ga–H": 1.527}, "bond_order": 0.9, "relaxed_force_constant_N_per_m": 255, "ligand's_intrinsic_charge_e": -0.13}, {"ligand": "Cl", "count": 2, "distances_Å": {"Ga–Cl": 2.126}, "bond_order": 0.97, "relaxed_force_constant_N_per_m": 243, "ligand's_intrinsic_charge_e": -0.32}, {"ligand": "Cl", "count": 2, "binds": "bridging", "distances_Å": {"Ga–Cl": [2.335, 2.336]}, "sum_of_those_bonds'_orders": 1.12, "ligand's_intrinsic_charge_e": -0.23}], "angles_degrees": {"Cl–Ga–Cl": [90, 106], "Cl–Ga–H": [111, 127]}, "distance_between_the_centres_Å": 3.294, "bond_order_between_the_centres": 0.04, "centre's_charge_e": {"intrinsic": 0.67, "Bader": 1.48}, "dipole_moment_D": 0.03, "highest_filled_level_eV": -9.08, "orbital_gap_eV": 7.8, "zero_point_energy_kJ_per_mol": 53.6, "entropy_at_298_K_J_per_mol_K": 431, "strongest_harmonic_infrared_bands_[cm⁻¹,km/mol]": [[275, 165], [419, 137], [564, 104], [580, 157], [2094, 129]], "atoms_Å": "Ga 0.000 0.000 0.000; H -0.367 -0.518 1.389; Cl 1.203 1.695 -0.444; Cl -1.899 0.172 -1.348; Ga -1.105 -1.584 -2.668; H -0.749 -1.085 -4.067; Cl -2.304 -3.274 -2.192; Cl 0.807 -1.738 -1.337"}}, {"species": "GaHCl2", "name": "dichlorohydridogallium", "formula": "HCl2Ga", "spin": "singlet", "starts_relaxed": {"by the learned potential": 16, "by DFT, until clearly higher": 3}, "in_PBE0-D3(BJ)": {"bonds_to_the_centre": [{"ligand": "H", "count": 1, "distances_Å": {"Ga–H": 1.528}, "bond_order": 0.89, "relaxed_force_constant_N_per_m": 253, "ligand's_intrinsic_charge_e": -0.14}, {"ligand": "Cl", "count": 2, "distances_Å": {"Ga–Cl": 2.119}, "bond_order": 1.0, "relaxed_force_constant_N_per_m": 253, "ligand's_intrinsic_charge_e": -0.31}], "angles_degrees": {"Cl–Ga–Cl": [115], "Cl–Ga–H": [122]}, "centre's_charge_e": {"intrinsic": 0.76, "Bader": 1.45}, "dipole_moment_D": 1.77, "highest_filled_level_eV": -9.17, "orbital_gap_eV": 7.42, "zero_point_energy_kJ_per_mol": 24.7, "entropy_at_298_K_J_per_mol_K": 300, "strongest_harmonic_infrared_bands_[cm⁻¹,km/mol]": [[135, 7], [412, 23], [440, 158], [607, 68], [2084, 72]], "atoms_Å": "Ga 0.000 0.000 0.000; H 0.403 -0.931 -1.143; Cl -0.056 2.107 -0.217; Cl -0.547 -0.722 1.916"}}], "notes_on_the_results": {"remarks": ["The dimer is bridged by 2 Cl."]}, "run_times": ["search over shapes, conformers and spins, with the learned potential OrbMol-v2, 2 runs (4 to 8 atoms): 16 to 55 s each on 4 vCPUs (AMD EPYC).", "PBE0-D3(BJ) relaxations and vibrations, in the DFT code, 2 runs (4 to 8 atoms): 82 to 779 s each on 4 vCPUs (AMD EPYC).", "single points in four functionals, with PBE0's charges and bond orders, in the DFT code, 2 runs (4 to 8 atoms): 36 to 128 s each on 4 vCPUs (AMD EPYC).", "CCSD(T) in a triple-zeta basis, and MP2 in a quadruple-zeta one, in the DFT code (8 atoms): 87 s on 16 vCPUs (AMD EPYC).", "CCSD(T) in a triple-zeta basis, and MP2 in a quadruple-zeta one, in the DFT code (4 atoms): 11 s on 8 vCPUs (AMD EPYC)."]}